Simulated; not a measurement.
{"series": "Sb on Ba's site in different crystals", "what_changes": "the host, in order of its band gap", "about": "These values are gathered from the members' own records, and the series may have further members that aren't given here. A pair of members is compared in the methods that have both. The methods disagree on it if two put it in opposite orders, each by more than any stated margin, and it's otherwise too close to tell if one is within that margin. Signs are counted likewise. A percentage is null where the mean size is within the margin. Agreement between methods doesn't show that they're right.", "quantities": [{"quantity": "formation energy from the elements at 0 K, with the Fermi level in mid-gap, in eV", "methods_and_checks": ["The guest comes from its element at 0 K, and any atom that it replaces returns to its own, so no compound limits their chemical potentials. The Fermi level is in the middle of HSE06's gap, and each method has its own lowest charge there. The elements have r²SCAN's structures and magnetic orders in each method, but for weak moments and moves worth under 0.05 eV, and any change that r²SCAN found in a larger supercell is added in each. Unless it's noted otherwise, the r²SCAN and rev-vdW-DF2 values are VASP's, shifted by our DFT code's difference from it on single points in r²SCAN. The HSE06 value comes from the same code and supercells as its levels, with no dispersion forces. The rev-vdW-DF2 value comes from single points in VASP on r²SCAN's structures and spins, at each charge within 0.5 eV of the lowest in r²SCAN. HSE06's and rev-vdW-DF2's formation energies haven't been checked against measurements."], "members": [{"member": "BaTiO3 (P4mm)", "note": "The host is probably unstable at 0 K.", "r²SCAN": 3.94, "HSE06": 3.65, "rev-vdW-DF2": 3.92}, {"member": "BaTiO3 (R3m)", "r²SCAN": 4.43, "HSE06": 4.3, "rev-vdW-DF2": 4.39}], "agreement": {"margin": 0.1, "all methods": {"on_each_member's_sign": {"agree": 2, "disagree": 0}, "on_each_pair's_order": {"agree": 1, "disagree": 0}}, "HSE06 against r²SCAN": {"on_each_member's_sign": {"agree": 2, "disagree": 0}, "on_each_pair's_order": {"agree": 1, "disagree": 0}, "mean_difference": -0.21, "mean_absolute_difference_as_percent_of_the_mean_size": 5.0, "mean_absolute_difference_in_changes_between_members_as_percent_of_their_mean_size": 32.7}, "rev-vdW-DF2 against r²SCAN": {"on_each_member's_sign": {"agree": 2, "disagree": 0}, "on_each_pair's_order": {"agree": 1, "disagree": 0}, "mean_difference": -0.03, "mean_absolute_difference_as_percent_of_the_mean_size": 0.7, "mean_absolute_difference_in_changes_between_members_as_percent_of_their_mean_size": 4.1}}}]}